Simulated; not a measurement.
{"formula": "SrNiPt2Ga4", "space_group": "R-3m", "property": "optical response and colour of a metal", "method": {"name": "r²SCAN", "program": "dft", "known_error": "In our tests on 21 metals, its reflectance near 633 nm missed the measured one by 4 percentage points in the median, but by 19 to 28 in copper, TiN and AuAl₂, and in an earlier test by 38 in VN."}, "notes": ["The spectrum is that of independent particles, without local fields or spin–orbit coupling. The free electrons' damping isn't calculated, but taken as 0.1 eV. The transitions between bands are smeared by 0.1 eV, and their lifetimes, which would smooth peaks and dips, are left out.", "A reflectance is a flat surface's at normal incidence, and the colour is that of its mirror reflection in daylight. They and ε are means over polarisations. The film is free-standing and has that mean ε, and the sunlight is AM1.5G. The sphere is far smaller than the wavelength, and a value for a range is a mean over photon energy.", "The lowest plasmon is taken as the first energy at which ε₁ rises through zero with an ε₂ under 2, or under 5 if that zero is sharp. The strongest peak of energy loss can lie far higher. Over 8 eV ε₁ often grazes zero, so the plasmon can be many eV wide, and another zero could have counted. Its energy hasn't been tested against measurement."], "values": {"unscreened_plasma_energy_of_free_electrons_eV": 5.08, "least_unscreened_plasma_energy_over_polarisations_eV": 2.41, "polarisation_of_plasmon_and_onset": "across c", "lowest_plasmon_eV": 14.33, "interband_onset_eV": null, "reflectance_percent": {"450 nm": 46, "550 nm": 53, "633 nm": 56, "650 nm": 57}, "permittivity_at_633_nm": {"ε1": -1.2, "ε2": 14}, "interband_ε2": {"0.5 eV": 48, "0.75 eV": 51, "1 eV": 30, "1.25 eV": 19, "1.5 eV": 15, "2 eV": 15, "3 eV": 8.4, "5 eV": 6.7}, "plasmonic_quality_−ε1/ε2_at_633_nm": 0.09, "colour_CIELAB": {"L*": 78, "a*": 2, "b*": 8, "C*": 8}, "sunlight_absorbed_by_an_opaque_piece_percent": 40, "daylight_through_a_10_nm_film_percent": 34, "width_of_hyperbolic_range_eV": 0.0, "absorption_of_a_small_sphere_in_water_um2_per_um3": {"400 to 700 nm": 23, "700 to 1350 nm": 5.4}, "mean_interband_ε2_from_800_to_2500_nm": 32}, "structure": {"cell": {"a": 4.23, "c": 27.765}, "sites": [["Sr", "3a", 0, 0, 0], ["Ni", "3b", 0, 0, 0.5], ["Pt", "6c", 0, 0, 0.2293], ["Ga", "6c", 0, 0, 0.1357], ["Ga", "6c", 0, 0, 0.4082]], "relaxed_in": "r²SCAN", "starting_structure": "a calculated one from the Alexandria database"}, "ground_state": {"method": "r²SCAN", "program": "dft", "energy_above_hull_meV_per_atom": 107, "magnetic_order": "none"}, "notes_on_the_results": {"notes": ["The free electrons' plasma energy is 5.08 eV (6.0 across c and 2.4 along c). The plasmon is given for light polarised across c, where the crystal conducts best. That polarisation's ε₁ first rises through zero at 3.86 eV, but with an ε₂ of 6.5 that is too damped to count as a plasmon. The lowest zero that is sharp, or has little loss, is the plasmon at 14.33 eV.", "Up to 8 eV, the mean ε₂ of the transitions between bands has local peaks of 51 at 0.6 eV, 9.1 at 4.2 eV and 6.5 at 7.5 eV. For light polarised across c, the ε₂ of the transitions between bands is already over 1 at 0.3 eV, the lowest energy that is looked at, so no onset is given. A clear window, in which it stays under 1 just above the plasmon, is looked for only where the plasmon lies under 5 eV.", "At 633 nm, by axis, ε is −6.8 + 11i across c and 9.9 + 20i along c. Depending on the polarisation, it reflects 60% across c and 49% along c, a contrast of 11 points.", "The absorption of a small sphere of it in water has no strong, clear peak between 0.5 and 5 eV, but rises to 61 μm² per μm³ by 5 eV. The sphere's plasmon needs ε₁ near −3.5 and a small ε₂.", "From 4.24 eV to 5.69 eV, ε₁ is negative for one polarisation and positive for another, and that is the widest of several such stretches. But to count as hyperbolic it has to be larger in size than ε₂ in both, and no such range is 0.05 eV wide. Within that stretch it comes nearest at 4.48 eV, where ε is −0.99 + 7.5i across c and 1.7 + 7.5i along c."]}, "run_times": {"this_property": ["r²SCAN single point with independent-particle optics (8 atoms, 400 k-points, 123 bands, k·p interpolation between the k-points): 84 s on 4 vCPUs (Intel Xeon)."]}}